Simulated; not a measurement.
{"property": "core-level binding energies and their shifts (XPS)", "surface": "amorphous SiO₂ with 4.1 OH per nm²", "species": "MeCHO (acetaldehyde), after a reaction on the surface. Its O is bonded to 1 Si of the surface; 1 of its C is bonded to 1 O of the surface. It has gone into one of the slab's bonds. Within the slab 1 Si–O bond opened.", "structure_from": "r²SCAN+rVV10 in our DFT code relaxed it, after a search with a learned potential. That search was for the whole adsorbate and met this product on the way, so other products may lie lower, and the barrier to it wasn't calculated. In that functional it lies at -1.59 eV from the clean slab and the free adsorbate.", "series": ["Core levels of the products of the adsorption of aldehydes and ketones on amorphous SiO₂ with 4.1 OH per nm², changing the groups on the carbonyl", "Core levels of the products of the adsorption of MeCHO on hydroxylated amorphous oxides, changing the oxide", "Core levels of the products of the adsorption of MeCHO on the metals, nitrides and oxides that meet in selective deposition, changing the surface", "Core levels of the products of the adsorption of MeCHO on amorphous SiO₂, changing how the surface is ended"], "slab": "The slab was cut from a glass that the learned potential PET-MAD-S 1.6 quenched from the melt, and that r²SCAN+rVV10 relaxed to zero stress. Its lower part is held, and the cut bonds there are capped with H or OH. That potential chose which silanols to condense, and annealed the top, and r²SCAN+rVV10 then chose among several forms. Here its cell has 61 O, 29 Si, 16 H and 2 C in all, on 1.45 nm², which makes 0.69 of the added species per nm². This is one patch of 1.5 nm² of one glass, whose sites differ from each other and from other patches'. It has strained small rings, and hollows about 5 Å deep. The clean face is metastable, as a rearranged form of a slab of 101 atoms lies about 1.6 eV lower in r²SCAN+rVV10.", "definition": "A binding energy is the energy that takes one electron out of that atom's core shell, with the other electrons relaxed and the nuclei held, as in the main line of an X-ray photoelectron spectrum (XPS). It counts from the clean face's vacuum level, with the substrate's own lines held where they are on the clean face, as spectra are aligned in practice. A measured spectrum counts from the sample's Fermi level, and so lies several eV lower, so it's the distances between the lines here, the substrate's included, that compare with one. A shift is this line less the other, so that a positive one is a higher binding energy. Its initial-state part is the change in the depth of the shell's Kohn–Sham level without a hole, and its final-state part is the rest, which is negative where the hole is better screened. Satellites, multiplets and vibrations are left out.", "method": "Plane-wave PAW DFT in VASP 6.6.1, in r²SCAN, HSE06 and PBEsol, all on that one structure, with a cutoff of 450 eV, real-space projectors, Gaussian smearing of 0.05 eV, the Γ point, and the Coulomb kernel cut off across the vacuum. The PAW files are O, Si_GW, H and C. Each energy is the difference of two self-consistent total energies, with and without the hole (ΔSCF). The hole is spherical and has no spin, and the rest of the core is frozen. The runs have no spin. The electron leaves the slab. Our own classical correction turns the thin slab, with a hole in every cell, into a thick solid with one hole. It treats the hole as a charge in a layered dielectric (after Komsa and Pasquarello, Phys. Rev. Lett. 110, 095505, 2013), whose permittivity is the slab's own answer to a field in r²SCAN. With a hole the bands' fillings are held, with few or no empty bands, so VASP's warnings of too few bands and of their order are expected. The energy is minimised until a step gains under 3 meV, or for at most 16 steps (twice, if those still gain over 30), in PBEsol from the ground state's orbitals, and then in each other functional from the last one's. That aims at the state which grows out of the ground state, though where the hole pulls an empty level down, electrons can drift into it. Charges are Bader's, from critic2, and count the hole's own. They're only a rough guide to a shift, since a hole makes its atom's basin swell, and the border between two atoms of one element moves easily. So a species' gain of Bader electrons overstates what the hole draws from the slab, most of all where its atom is bonded to the surface. A bond here is a distance within about 0.4 Å of the sum of two covalent radii.", "scale": "The calculation gives only differences, so each functional is made to match one measured line of each element, which no shift depends on: O 1s at 539.9 eV in H2O gas (as given by Ozaki et al., 2016); C 1s at 290.84 eV in CH4 gas (as given by Wang and Chong, 2025); Si 2p3/2 at 107.1 eV in SiH4 gas (our estimate from the 107.3 eV that Ozaki et al., 2016 give for Si 2p, which we take for the doublet's centre).", "known_errors": "Our lab check was on OH, water and small molecules on oxides, half of them on TiO₂. r²SCAN missed 14 measured shifts between two lines of one element in one sample by 0.30 eV on average, or 11% of their mean size (HSE06 by 0.31 eV and PBEsol by 0.29 eV), and by 1.1 at most, and had the right sign in 14 of the 14 of 0.2 eV or more. It missed 4 distances between lines of unlike elements by 0.34 eV on average, or 0.16% (HSE06 by 0.26 eV and PBEsol by 0.53 eV), and by 0.5 at most. That met our own marks. It had no case like this one, with such a species on this sort of substrate, so these values' errors may be larger. On the molecules by which we chose the PAW files, r²SCAN's shifts differed on average from those of all-electron PySCF, whose whole core relaxes, by 0.03 eV for O (2%; 8 molecules; 0.05 eV in the final-state part alone), 0.05 eV for C (1%; 10 molecules; 0.03 eV in the final-state part alone) and 0.18 eV for Si (7%; 6 molecules; 0.11 eV in the final-state part alone). In tests on a few insulators and semiconductors, a line moved by 0.03 eV on average and 0.16 at most with the holes twice as far apart, at the same coverage (21 holes, in PBEsol); by 0.03 eV on average and 0.10 at most with a thicker slab (9 holes, in PBEsol); by 0.01 eV on average and 0.08 at most with a finer k-mesh (15 holes, in PBEsol); by 0.03 eV on average and 0.13 at most with a cutoff of 600 eV and exact projectors (9 holes, in r²SCAN). Between our thin slabs of one compound, the distance of the substrate's own lines from each other varies by up to about 0.4 eV (0.7 in SrTiO₃). No shift of a surface species from a free molecule was checked against measurements, and such a one also has the error of the face's vacuum level. The lines are for this coverage, and include the field of the species in the other cells. In three PBEsol tests outside metals, a quarter of the coverage moved a line by 0.14 to 0.37 eV, or 14 to 27% of the species' change to the vacuum level. A line also depends on its structure: bonds 0.02 Å shorter moved one molecule's Hf 4f by 0.22 eV.", "substrate": {"about": "Its own lines are of a hole on one atom near the clean slab's middle, which is only 5 Å under its outermost atoms, moved by their initial-state shifts to the mean of that element's atoms there.", "binding_energy_eV": {"Si 2p3/2": {"r²SCAN": 108.86, "HSE06": 108.91, "PBEsol": 108.59}, "O 1s": {"r²SCAN": 538.2, "HSE06": 538.17, "PBEsol": 538.16}}, "standard_deviation_of_those_atoms'_levels_in_r²SCAN_eV": {"Si": 0.18, "O": 0.16}, "electronic_permittivity_in_the_slab's_middle_in_r²SCAN": 2.3, "change_of_the_vacuum_level_from_the_clean_face's_in_r²SCAN_eV": -0.15}, "lines": [{"line": "O 1s", "atom": "O1", "which_is": "O in C2H4O, bonded to C, and to Si of the surface", "atoms_like_it_with_itself": 1, "bond_lengths_ang": {"C": [1.43], "surface Si": [1.64]}, "hydrogen_bonds": ["accepted from O, 1.82 Å from the H"], "height_over_the_clean_face's_outermost_heavy_atom_ang": -1.0, "binding_energy_eV": {"r²SCAN": 538.38, "HSE06": 538.38, "PBEsol": 538.43}, "shifts": [{"from": "the substrate's own line", "eV": {"r²SCAN": 0.17, "HSE06": 0.21, "PBEsol": 0.27}, "initial-state_part_in_r²SCAN_eV": 0.23, "final-state_part_in_r²SCAN_eV": -0.06}, {"from": "free MeCHO's O bonded to C", "eV": {"r²SCAN": -0.08, "HSE06": -0.08, "PBEsol": -0.14}, "initial-state_part_in_r²SCAN_eV": 1.14, "final-state_part_in_r²SCAN_eV": -1.22}], "in_r²SCAN": {"bader_charge_without_and_with_the_hole_e": [-1.38, -0.79], "species'_gain_of_bader_electrons_with_the_hole": 0.27, "correction_for_the_hole's_images_already_included_eV": 2.22}}, {"line": "C 1s", "atom": "C2", "which_is": "C in C2H4O, bonded to H, O and C, and to O of the surface", "atoms_like_it_with_itself": 1, "bond_lengths_ang": {"H": [1.1], "O": [1.43], "C": [1.5], "surface O": [1.41]}, "height_over_the_clean_face's_outermost_heavy_atom_ang": -1.0, "binding_energy_eV": {"r²SCAN": 294.12, "HSE06": 294.22, "PBEsol": 294.01}, "shifts": [{"from": "free MeCHO's C bonded to H, O and C", "eV": {"r²SCAN": 0.05, "HSE06": 0.06, "PBEsol": -0.01}, "initial-state_part_in_r²SCAN_eV": 1.53, "final-state_part_in_r²SCAN_eV": -1.48}], "in_r²SCAN": {"bader_charge_without_and_with_the_hole_e": [1.02, -0.06], "species'_gain_of_bader_electrons_with_the_hole": 0.64, "correction_for_the_hole's_images_already_included_eV": 2.23}}, {"line": "C 1s", "atom": "C3", "which_is": "C in C2H4O, bonded to 3 H and C", "atoms_like_it_with_itself": 1, "bond_lengths_ang": {"H": [1.09, 1.09, 1.09], "C": [1.5]}, "height_over_the_clean_face's_outermost_heavy_atom_ang": 0.2, "binding_energy_eV": {"r²SCAN": 290.47, "HSE06": 290.49, "PBEsol": 290.43}, "shifts": [{"from": "free MeCHO's C bonded to 3 H and C", "eV": {"r²SCAN": -1.01, "HSE06": -1.01, "PBEsol": -1.05}, "initial-state_part_in_r²SCAN_eV": -0.07, "final-state_part_in_r²SCAN_eV": -0.94}], "in_r²SCAN": {"bader_charge_without_and_with_the_hole_e": [0.09, -1.07], "species'_gain_of_bader_electrons_with_the_hole": 0.16, "correction_for_the_hole's_images_already_included_eV": 2.35}}, {"line": "O 1s", "atom": "O4", "which_is": "surface O bonded to Si, and to C of the species", "atoms_like_it_with_itself": 1, "bond_lengths_ang": {"Si": [1.62], "species C": [1.41]}, "height_over_the_clean_face's_outermost_heavy_atom_ang": -2.2, "binding_energy_eV": {"r²SCAN": 538.16, "HSE06": 538.15, "PBEsol": 538.18}, "shifts": [{"from": "the substrate's own line", "eV": {"r²SCAN": -0.04, "HSE06": -0.02, "PBEsol": 0.02}, "initial-state_part_in_r²SCAN_eV": 0.04, "final-state_part_in_r²SCAN_eV": -0.08}], "in_r²SCAN": {"bader_charge_without_and_with_the_hole_e": [-1.41, -0.79], "correction_for_the_hole's_images_already_included_eV": 2.16}}, {"line": "Si 2p3/2", "atom": "Si5", "which_is": "surface Si bonded to 3 O, and to O of the species", "atoms_like_it_with_itself": 1, "bond_lengths_ang": {"O": [1.61, 1.61, 1.61], "species O": [1.64]}, "height_over_the_clean_face's_outermost_heavy_atom_ang": -1.2, "binding_energy_eV": {"r²SCAN": 108.76, "HSE06": 108.81, "PBEsol": 108.53}, "shifts": [{"from": "the substrate's own line", "eV": {"r²SCAN": -0.1, "HSE06": -0.1, "PBEsol": -0.06}, "initial-state_part_in_r²SCAN_eV": -0.31, "final-state_part_in_r²SCAN_eV": 0.21}], "in_r²SCAN": {"bader_charge_without_and_with_the_hole_e": [3.23, 3.5], "correction_for_the_hole's_images_already_included_eV": 2.2}}], "agreement_of_the_functionals": {"shifts_whose_sign_they_agree_on": 2, "shifts_whose_sign_they_disagree_on": 0, "other_shifts_within_0.1_eV_of_zero_in_one_or_more": 4, "their_mean_span": "0.06 eV, or 25% of the shifts' mean size"}, "clean_face's_top_atoms'_binding_energies_in_r²SCAN_eV": ["O bonded to H and Si, 0.0 Å deep: 537.80", "O bonded to H and Si, 0.4 Å deep: 538.92", "Si bonded to 4 O, 1.7 Å deep: 108.88", "O bonded to 2 Si, 2.8 Å deep: 538.15"], "structure": {"about": "In Å, with z along the outward normal. The atoms with lines are numbered, and the rest of the species and the slab's nearest atoms follow.", "cell_ang": [[12.048, 0.0, 0.0], [-0.184, 12.041, 0.0], [0.0, 0.0, 22.0]], "atoms": ["O1 0.00 0.00 0.00", "C2 1.14 -0.86 -0.04", "C3 1.14 -1.69 1.21", "O4 1.01 -1.68 -1.19", "Si5 0.13 1.61 -0.27", "H 0.25 -2.31 1.24", "H 1.14 -1.02 2.08", "H 2.02 -2.33 1.26", "H 2.04 -0.24 -0.13", "O 0.67 1.83 -1.77", "O -1.36 2.20 -0.09", "O 1.17 2.23 0.79", "Si 2.00 -1.83 -2.47", "H -1.53 -0.97 -0.17", "H 1.48 3.14 0.67", "O 2.66 -4.33 0.10", "O 1.15 -2.24 -3.78", "O 2.73 -0.43 -2.76", "O 3.08 -3.01 -2.18", "O -2.40 -1.41 -0.23", "O -1.31 -1.55 -3.15", "O 0.16 -4.87 -0.52", "Si 0.53 2.34 -3.29", "Si -2.90 2.38 -0.49", "Si 3.79 -3.76 -0.92", "H -2.35 -3.45 -0.14", "O 4.80 -2.64 -0.32", "Si -0.41 -2.58 -4.01", "O -2.38 -4.39 0.10", "O -1.98 0.94 -3.08"]}, "run_times": ["the ground state of a slab in VASP, in PBEsol and then r²SCAN and then HSE06, with its answer to a field (108 atoms): 1,369 s on 16 vCPUs (AMD EPYC).", "a core hole of a slab in VASP, in PBEsol and then r²SCAN and then HSE06, 5 runs (108 atoms): 364 to 787 s each on 16 vCPUs (AMD EPYC, Intel Xeon)."]}